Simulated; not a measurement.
{"formula": "AgGaTe2", "space_group": "P2_1/c", "property": "orbital make-up of the electronic states", "method": {"name": "r²SCAN+rVV10, with Löwdin's projections of the states", "program": "our DFT code", "known_error": "In our tests on 61 crystals, our DFT code and VASP agreed within 0.05 eV on a centre and 1 point on a share nine times in ten, but another choice of orbitals often changes a share by 10 to 60% of itself, and typically moves a centre by 0.1 eV, or by 0.3 for an early metal's d and 0.7 for a metal's p."}, "notes": ["Our DFT code projects the states on free atoms' orbitals, made orthogonal by Löwdin's method, and our own script averages over energy, so counts and shares are approximate.", "A shell's centre is the mean energy of the middle 80% of its filled states, over all its element's atoms, and its marks are the means around their 10% and 90% points. Its count includes its share of the bonds, so a formally empty shell has one too.", "Energies are from the valence-band top, and states are counted down to −12 eV, or −17 for Ga 4s, Ga 4p, Te 5s and Te 5p. A shell may have gaps between its marks, so its centre is a mean and needn't be a level. Weight in a distant band can pull a mark far out, and the centre too.", "The shares of the highest filled and the lowest empty state are means over any states that are degenerate with them. Those within 0.3 eV can differ, since a flatter band nearby can outweigh that state.", "The rest of the states lies in shells that aren't named, such as most elements' outer s, or in no orbital, as between the atoms. Most metals' empty p shells aren't projected on, so their neighbours' counts and shares take in part of that weight.", "These states are calculated without spin–orbit coupling, which would split Te 5p.", "The remaining notes are on the crystal's structure and ground state.", "r²SCAN+rVV10 puts Cu's and Ag's filled d levels too high, so such a compound's gap is typically 0.6 to 1.1 eV too narrow, and can close."], "caution": "Some of these results are doubtful; see the notes after them.", "structure": {"cell": {"a": 8.365, "b": 8.196, "c": 7.517, "beta": 114.28}, "sites": [["Ag", "4e", 0.1181, 0.1088, 0.4298], ["Ga", "4e", 0.336, 0.6303, 0.5051], ["Te", "4e", 0.1596, 0.6601, 0.7262], ["Te", "4e", 0.3204, 0.1494, 0.8279]], "relaxed_in": "r²SCAN+rVV10", "starting_structure": "a calculated one from the Open Quantum Materials Database"}, "values": {"filled_shells": {"Ag 4d": {"electrons_per_atom": 9.9, "centre_eV": -3.96, "lower_mark_eV": -4.6, "upper_mark_eV": -2.5}, "Ga 4s": {"electrons_per_atom": 1.2, "centre_eV": -7.05, "lower_mark_eV": -12.1, "upper_mark_eV": -3.7}, "Ga 4p": {"electrons_per_atom": 1.9, "centre_eV": null, "lower_mark_eV": null, "upper_mark_eV": -1.5}, "Te 5s": {"electrons_per_atom": 1.7, "centre_eV": -11.24, "lower_mark_eV": -12.3, "upper_mark_eV": -6.7}, "Te 5p": {"electrons_per_atom": 4.4, "centre_eV": -2.72, "lower_mark_eV": -5.6, "upper_mark_eV": -0.7}}, "shares_within_0.3_eV_of_the_valence_band_top_percent": {"Te 5p": 77, "Ag 4d": 15, "Ga 4p": 3, "Te 5s": 1, "the rest": 3}, "shares_within_0.3_eV_of_the_conduction_band_bottom_percent": {"Ga 4s": 27, "Te 5p": 26, "Te 5s": 17, "Ga 4p": 5, "Ag 4d": 2, "the rest": 24}, "shares_of_the_highest_filled_state_percent": {"Te 5p": 80, "Ag 4d": 16, "Ga 4p": 2, "the rest": 3}, "shares_of_the_lowest_empty_state_percent": {"Ga 4s": 26, "Te 5s": 26, "Te 5p": 12, "Ga 4p": 3, "Ag 4d": 1, "the rest": 31}}, "ground_state": {"method": "r²SCAN+rVV10", "program": "our DFT code", "energy_above_hull_meV_per_atom": 44, "magnetic_order": "none"}, "notes_on_the_results": {"notes": ["Part of Ga 4p lies far down, among the s bands, which pull its lower mark down to −11.5 eV, and can pull its centre too, which comes out at −4.89 eV, so neither is given as a value.", "At the conduction-band bottom the band is so light that few k-points lie near it, so the shares within 0.3 eV of it may be off by 10 points.", "The remaining notes are on the crystal's structure and ground state.", "The crystal lies 44 meV per atom above another structure of this formula, a measured one (COD 1509354) in space group I-42d."]}, "run_times": {"this_property": ["Our DFT code, r²SCAN+rVV10 single point with density of states (16 atoms, 80 k-points, 448-point k-mesh for the density of states): 66 s on 16 vCPUs (AMD EPYC)."]}}